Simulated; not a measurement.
{"formula": "H2SO4", "space_group": "P2_1/c", "property": "orbital make-up of the electronic states", "method": {"name": "r²SCAN+rVV10, with Löwdin's projections of the states", "program": "our DFT code", "known_error": "In our tests on 61 crystals, our DFT code and VASP agreed within 0.05 eV on a centre and 1 point on a share nine times in ten, but another choice of orbitals often changes a share by 10 to 60% of itself, and typically moves a centre by 0.1 eV, or by 0.3 for an early metal's d and 0.7 for a metal's p."}, "notes": ["Our DFT code projects the states on free atoms' orbitals, made orthogonal by Löwdin's method, and our own script averages over energy, so counts and shares are approximate.", "A shell's centre is the mean energy of the middle 80% of its filled states, over all its element's atoms, and its marks are the means around their 10% and 90% points. Its count includes its share of the bonds, so a formally empty shell has one too.", "Energies are from the valence-band top, and states are counted down to −12 eV. A shell may have gaps between its marks, so its centre is a mean and needn't be a level. Weight in a distant band can pull a mark far out, and the centre too.", "The shares of the highest filled and the lowest empty state are means over any states that are degenerate with them. Those within 0.3 eV can differ, since a flatter band nearby can outweigh that state.", "The remaining notes are on the crystal's structure and ground state.", "In a crystal of molecules, the gap in r²SCAN+rVV10 was typically 35 to 45% narrower than by G₀W₀ in our tests."], "caution": "Some of these results are doubtful; see the notes after them.", "values": {"filled_shells": {"H 1s": {"electrons_per_atom": 0.4, "centre_eV": -8.09, "lower_mark_eV": -10.3, "upper_mark_eV": -3.7}, "S 3p": {"electrons_per_atom": 1.3, "centre_eV": -6.29, "lower_mark_eV": -8.8, "upper_mark_eV": -2.9}, "O 2p": {"electrons_per_atom": 4.8, "centre_eV": -2.85, "lower_mark_eV": -7.7, "upper_mark_eV": -0.3}}, "shares_within_0.3_eV_of_the_valence_band_top_percent": {"O 2p": 98, "the rest": 1}, "shares_within_0.3_eV_of_the_conduction_band_bottom_percent": {"H 1s": 38, "O 2p": 12, "the rest": 50}, "shares_of_the_highest_filled_state_percent": {"O 2p": 99, "the rest": 1}, "shares_of_the_lowest_empty_state_percent": {"H 1s": 39, "O 2p": 11, "the rest": 50}}, "structure": {"cell": {"a": 7.626, "b": 4.539, "c": 8.357, "beta": 107.89}, "sites": [["H", "4e", 0.0846, 0.2233, 0.426], ["H", "4e", 0.3804, 0.1757, 0.8122], ["S", "4e", 0.2367, 0.5716, 0.823], ["O", "4e", 0.087, 0.5395, 0.6693], ["O", "4e", 0.1807, 0.0682, 0.4689], ["O", "4e", 0.3059, 0.6405, 0.3761], ["O", "4e", 0.4046, 0.1092, 0.3114]], "relaxed_in": "r²SCAN+rVV10", "starting_structure": "a calculated one from the Materials Project"}, "ground_state": {"method": "r²SCAN+rVV10", "program": "our DFT code", "energy_above_hull_meV_per_atom": 0, "magnetic_order": "none"}, "notes_on_the_results": {"notes": ["What a shell has below the lowest energy that is counted, as in the 2s bands of N, O and F, is left out, so its count can be short. That limit may run through a band here, so the marks and centres of H 1s may depend on it.", "The rest of the states lies in shells that aren't named, such as most elements' outer s, or in no orbital, as between the atoms. At the conduction-band bottom it is so large that the named shells are a poor description."]}, "run_times": {"this_property": ["Our DFT code, r²SCAN+rVV10 single point with density of states (28 atoms, 96 k-points, 672-point k-mesh for the density of states): 42 s on 16 vCPUs (Intel Xeon)."]}}